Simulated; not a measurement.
{"material": "amorphous Si₇₆Al₂₄ oxynitride with 16% N", "nominal_atomic_percent": {"Al": 8.76, "N": 10.16, "O": 53.35, "Si": 27.73}, "how_its_cells_were_made": "The learned potential PET-MAD-S 1.6 cooled 6 melts of about 100 atoms (starting temperature 4100 to 4400 K) at 89 to 97 K/ps, with its pressure corrected to DFT's, to 45% of their starting temperature, and then to 300 K in a few ps. VASP, in r²SCAN+rVV10 without spin, then relaxed each glass's atoms and volume at 0 K. Springs kept the hot anions from pairing. So fast a quench leaves more disorder than a real glass has, and the composition may really crystallise or unmix.", "cells": 6, "density": {"method": "The volume that VASP's r²SCAN+rVV10 gave after the learned potential's quench.", "known_error": "It was 4% from the measured density (root mean square) in 45 oxide glasses and dense films.", "g_per_cm3": 2.61}, "thermal_conductivity": {"method": "Calculated by the harmonic theory of Allen and Feldman, in r²SCAN+rVV10 without spin, by our plane-wave PAW DFT code. That relaxed each cell's atoms again at its volume, to 0.003 eV/Å, and found its force constants by perturbation theory, at 500 eV and Γ. They were interpolated to 4×4×4 wavevectors, with the long-ranged forces of the Born charges. A mode's diffusivity sums its couplings to the others by the heat flux, and we gave that sum's delta function a Gaussian's standard deviation of 1.5 to 1.6 meV, which is four spacings of the lower half of the modes. The modes have Bose–Einstein statistics, and the structure is frozen at every temperature. Anharmonicity, the long free paths of sound waves, any electrons' heat and a film's interfaces are left out.", "known_error": "It usually reads low, and it failed its check on films. For about 55 bulk oxide glasses at room temperature, it gave a median 0.8 of the measured value, and 0.65 to 1.1 for eight in ten. About a quarter of those were measured as diffusivities, which we multiplied by our own heat capacities. For 19 oxide and nitride films the median was 0.8 too, but that range was 0.5 to 1.6, and it predicted the changes between one laboratory's films no better than assuming none. In–Zn and In–Ga–Zn oxides read 0.45 to 0.75, and no oxide of Hf or Zr could be checked. Other temperatures are nearly unchecked, and the cold values can be much lower still, as Si₃N₄'s was at 100 K.", "numerical_tests": "In tests on three to fourteen oxide cells each, other k-points, a higher cutoff or HSE06 moved the value at 300 K by under 2%. Twice the atoms moved Al₂O₃'s by 2%, and SiO₂'s by −1 ± 8%. VASP's force constants, with our own sum, agreed within 3% in two cells.", "at_300_k_w_per_m_k": 1.02, "its_standard_error_over_the_cells": 0.03, "by_cell_at_300_k_w_per_m_k": {"1": 1.0, "2": 1.06, "3": 0.9, "4": 1.01, "5": 1.07, "6": 1.08}, "thermal_diffusivity_at_300_k_mm2_per_s": 0.53, "by_temperature_w_per_m_k": {"100 K": 0.452, "150 K": 0.665, "200 K": 0.821, "250 K": 0.935, "300 K": 1.02, "400 K": 1.14, "500 K": 1.21, "600 K": 1.26}}, "minimum_thermal_conductivity": {"method": "Cahill and Pohl's formula, for comparison, with the speeds of sound from Voigt's averages of VASP's r²SCAN+rVV10 elastic constants. For those a learned potential proposed how the ions follow a strain.", "known_error": "For about 75 oxides and nitrides, the value at 300 K was a median 1.0 times the measured one, and 0.7 to 1.6 for eight in ten. Such cells' Young's moduli average about a fifth under the measured ones, so the speeds are probably a tenth low.", "longitudinal_and_transverse_speeds_km_per_s": [6.89, 4.0], "at_300_k_w_per_m_k": 1.2, "at_high_temperature_w_per_m_k": 1.5}, "thermodynamics": {"method": "Our harmonic sums over the same r²SCAN+rVV10 modes of our DFT code, at constant volume.", "known_error": "They weren't checked against measurements. They leave out anharmonicity, expansion, the glass transition and the configurational entropy.", "heat_capacity_j_per_g_k": {"100 K": 0.237, "150 K": 0.394, "200 K": 0.528, "250 K": 0.642, "300 K": 0.738, "400 K": 0.881, "500 K": 0.977, "600 K": 1.04}, "vibrational_entropy_at_300_k_j_per_k_and_mole_of_atoms": 13.1, "zero_point_energy_mev_per_atom": 103.0}, "vibrations": {"method": "Our sums over the same harmonic r²SCAN+rVV10 modes and Allen–Feldman diffusivities of our DFT code, with the cells pooled. A participation ratio is 1 where all atoms share a mode's energy equally.", "known_error": "They weren't checked against measurements. In four cells of various glasses, VASP's wavenumbers agreed within about 5 cm⁻¹ (root mean square). So small a cell describes the lowest band poorly, and overstates a localised mode's participation ratio.", "columns": ["per cent of the modes", "their mean diffusivity in mm²/s", "per cent of the conductivity at 300 K", "their mean participation ratio at Γ", "per cent of the infrared intensity at Γ, by the Born charges of every cell"], "by_wavenumber_per_cm": {"0 to 100": [3.7, 1.078, 12.4, 0.41, 0.2], "100 to 200": [11.2, 0.748, 25.3, 0.49, 0.6], "200 to 300": [12.9, 0.614, 22.4, 0.47, 2.0], "300 to 400": [13.3, 0.5, 16.8, 0.47, 5.0], "400 to 500": [11.4, 0.385, 9.7, 0.46, 8.8], "500 to 600": [7.4, 0.335, 4.5, 0.37, 4.9], "600 to 700": [6.5, 0.349, 3.4, 0.33, 6.7], "700 to 800": [7.8, 0.276, 2.6, 0.31, 8.1], "800 to 900": [6.2, 0.164, 1.0, 0.2, 13.1], "900 to 1000": [4.8, 0.122, 0.4, 0.12, 14.1], "1000 to 1100": [7.7, 0.192, 0.8, 0.18, 24.1], "1100 to 1200": [5.9, 0.266, 0.6, 0.17, 10.3], "1200 to 1300": [1.3, 0.21, 0.1, 0.07, 2.2]}}, "dielectric_response": {"method": "Perturbation theory in r²SCAN+rVV10 by our DFT code, on a shifted 2×2×2 mesh, with the ions' part from the harmonic modes at Γ. One soft mode can dominate that part in a cell, so these are medians over every cell.", "known_error": "These weren't themselves checked against measurements. In 356 oxide cells both constants were a median 2% above those of a method in VASP, whose static constant erred by about 25% against measured oxides. That one was 1.6 to 1.8 times too high for five of nine films with much La or Zr, and only 0.4 to 0.6 of the four highest measured constants, those of Nb₂O₅, SrTa₂O₆, LaLuO₃ and a bismuth borate.", "electronic_dielectric_constant": 2.6, "static_dielectric_constant": 5.59, "mean_born_charges_e": {"Al": 2.73, "N": -2.04, "O": -1.72, "Si": 3.2}}, "run_times": ["r²SCAN+rVV10 relaxation, perturbation theory with a field and Allen–Feldman sums in our DFT code, 6 runs (99 to 101 atoms): 357 to 484 s each on 16 vCPUs (AMD EPYC)."]}